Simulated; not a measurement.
{"formula": "Na4Pu3AsS8", "space_group": "R-3m", "property": "relaxed structure and formation energy", "method": {"name": "r²SCAN", "program": "dft", "known_error": "On compounds of Pa to Cm in our tests, with or without rVV10, it missed over 50 measured formation enthalpies by 0.07 to 0.08 eV per atom and 147 volumes by 2.2% on average."}, "notes": ["A learned potential took the relaxation's first steps, and DFT finished it. No distortion of lower symmetry was looked for, except any that an order of spins or orbitals brings, so the crystal may be unstable against one.", "The values with spin–orbit coupling rest on a further run, with no atom moved and the spins started along c. All the others leave it out. With Pa to Cm we haven't tested the coupling's effect on the formation energy against measurement, and it can differ much between functionals and between programs.", "The hull is built from a list of measured and predicted phases of these elements, in the same method. Most of those were relaxed by a learned potential and then loosely by DFT, which in a few left the potential's cell as it was.", "In our tests the cohesive energies of Th to Cm missed by up to 1 eV per atom.", "The density takes Pu's mass number as 244.", "A label such as Na1 counts that element's sites, in the structure's order.", "Our list of phases has no other structure of this formula, so none was compared.", "A partly filled 5f shell has several states in r²SCAN, and a calculation can end in one that is up to 0.1 eV per atom above the lowest, with another gap and another ranking of the magnetic orders.", "The moments on plutonium are the spins alone, without the orbital moment, which opposes the spin and is usually as large or larger. The real moments on plutonium, and their order, may be quite different, or they may vanish. With five 5f electrons plutonium's real moment is about 1 μB at most, and with six it is zero, so a larger spin here doesn't mean a larger real moment.", "Plutonium has no stable isotope, so this crystal is radioactive.", "Whether the band gap is direct is left open, since the calculated cell is nearly 4 copies of a smaller one, whose bands it folds together. r²SCAN puts the filled 5f levels of plutonium too high and the empty ones too low, so the real gap may be much wider than r²SCAN's.", "With spin–orbit coupling a gap in r²SCAN is usually too narrow, so it needn't be nearer the real one than the gap without.", "r²SCAN can choose the wrong magnetic order, or give one to a crystal that really has none."], "caution": "Some of these results are doubtful; see the notes after them.", "structure": {"cell": {"a": 8.036, "c": 19.709}, "sites": [["Na", "3a", 0, 0, 0], ["Na", "9e", 0.5, 0, 0], ["Pu", "9d", 0.5, 0, 0.5], ["As", "3b", 0, 0, 0.5], ["S", "6c", 0, 0, 0.2448], ["S", "18h", 0.1587, 0.8413, 0.5746]], "relaxed_in": "r²SCAN", "before_relaxation": {"source": "a calculated one from the Alexandria database", "space_group": "R-3m", "cell": {"a": 7.992, "c": 19.797}, "sites": [["Na", "3a", 0, 0, 0], ["Na", "9e", 0.5, 0, 0], ["Pu", "9d", 0.5, 0, 0.5], ["As", "3b", 0, 0, 0.5], ["S", "6c", 0, 0, 0.2422], ["S", "18h", 0.1604, 0.8396, 0.5738]]}}, "values": {"formation_energy_eV_per_atom": -1.589, "energy_above_hull_meV_per_atom": 43, "cohesive_energy_eV_per_atom": 4.12, "band_gap_eV": 0.77, "density_g_per_cm3": 5.22, "volume_Å3_per_atom": 22.96, "magnetic_order": "ferromagnetic", "kind_of_order_is_decided_in_this_method": false, "net_moment_μB_per_formula_unit": 15.0, "formation_energy_with_spin_orbit_eV_per_atom": -1.576, "band_gap_with_spin_orbit_eV": 0.58, "dimensions_of_bonding": 3, "is_polar": false, "nearest_neighbours_Å": {"As–S": 2.65, "Pu–S": 2.78, "Na–S": 2.9}, "neighbours": {"Na1": "6 S at 3.03 Å [NaS₆ octahedron]", "Na2": "6 S at 2.90 Å [NaS₆ octahedron, angles 82 to 98°]", "Pu": "6 S (2 at 2.78 and 4 at 2.80 Å) [PuS₆ octahedron, angles 82 to 98°]", "As": "6 S at 2.65 Å [AsS₆ octahedron]", "S1": "3 Pu at 2.78 Å and 3 Na at 2.90 Å", "S2": "1 As at 2.65 Å, 2 Pu at 2.80 Å and 3 Na (2 at 2.90 and 1 at 3.03 Å)"}, "lowest_mixture_of_other_formulas": [{"formula": "NaPuS2", "space_group": "R-3m", "share_of_atoms": 0.75, "formation_energy_eV_per_atom": -1.938, "structure_is_by_analogy": true}, {"formula": "NaAsS2", "space_group": "P2_1/c", "share_of_atoms": 0.25, "formation_energy_eV_per_atom": -0.716, "structure_is_from": "the Materials Project"}], "energy_above_that_mixture_meV_per_atom": 43}, "notes_on_the_results": {"notes": ["Through its 6 S, Na1 shares edges with 6 Na and 6 Pu, and corners with 6 As. Through its 6 S, Na2 shares edges with 6 Na, 4 Pu and 2 As, and corners with 6 Pu. Through its 6 S, Pu shares edges with 6 Na, 4 Pu and 2 As, and corners with 6 Na. Through its 6 S, As shares edges with 6 Na and 6 Pu, and corners with 6 Na.", "The formation energy is relative to bcc Na, distorted δ-Pu (not its usual form, antiferromagnetic in r²SCAN, unlike the real metal), black As (not its usual form) and orthorhombic S₈.", "The magnetic order is undecided, since the lowest states are too close to rank with confidence.", "Spin–orbit coupling changes the gap by at most a third, and on average narrows the direct gaps by under a third of the least one, so the bands are taken not to be inverted by it."]}, "run_times": {"relaxation_and_ground_state": ["The learned potential PET-OMat, first guess at the structure, which DFT may not use (16 atoms): 11 s on 4 vCPUs (AMD EPYC).", "r²SCAN single point, 2 runs (16 atoms, spin-polarised): 56 s (4×4×4 k-mesh, light settings) and 58 s (3×3×3 k-mesh) on 4 vCPUs (Intel Xeon).", "r²SCAN single point, 10 runs (spin-polarised): from 29 s (16 atoms, 128 k-points) to 2.6 min (32 atoms, 32 k-points, light settings) on 16 vCPUs (Intel Xeon), summing to 12 min.", "r²SCAN relaxation (16 atoms, 4×4×4 k-mesh, spin-polarised, 6 steps): 2.1 min on 16 vCPUs (Intel Xeon).", "r²SCAN single point with band energies, 2 runs (16 atoms, 128 k-points, spin-polarised): 47 s (bands at 18 k-points) and 65 s (bands at 60 k-points) on 16 vCPUs (Intel Xeon).", "r²SCAN single point with band energies (16 atoms, 3×3×3 k-mesh, bands at 13 k-points, spin-polarised): 60 s on 4 vCPUs (Intel Xeon).", "r²SCAN+SOC single point with band energies, 2 runs (16 atoms, 3×3×3 k-mesh): 2.8 min (bands at 13 k-points) and 5.1 min (with a search for the band edges over many further k-points) on 16 vCPUs (Intel Xeon).", "Together these used 6.5 vCPU-hours."]}}